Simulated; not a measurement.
{"formula": "CsCo2PuBr8", "space_group": "R-3", "property": "magnetic ground state among collinear orders", "method": {"name": "r²SCAN+U+rVV10 (U = 2.3 eV on Co)", "program": "dft", "known_error": "On oxides and halides with a U in our tests, it told rightly whether a magnet has a net moment or is an antiferromagnet in 158 of 184, missed measured ordered moments by 0.3 μB on average, and gave an order to 10 of 11 that really have none."}, "notes": ["The moments are spins alone, and a site's is that within a sphere whose radius is about 0.4 of its atom's shortest bond.", "A label such as Br1 counts that element's sites, in the structure's order.", "The values with spin–orbit coupling rest on a further run, with no atom moved and the spins started along c. All the others leave it out. A small change in an actinide's spin doesn't show that the coupling matters little.", "A partly filled 5f shell has several states in r²SCAN, and a calculation can end in one that is up to 0.1 eV per atom above the lowest, with another gap and another ranking of the magnetic orders.", "The moments on plutonium are the spins alone, without the orbital moment, which opposes the spin and is usually as large or larger. The real moments on plutonium, and their order, may be quite different, or they may vanish. With five 5f electrons plutonium's real moment is about 1 μB at most, and with six it is zero, so a larger spin here doesn't mean a larger real moment.", "r²SCAN puts the filled 5f levels of plutonium too high and the empty ones too low, so the real gap may be much wider than r²SCAN's, as it was by 1.5 to 2 eV in our tests of three dioxides.", "With spin–orbit coupling a gap in r²SCAN+U+rVV10 is usually too narrow, so it needn't be nearer the real one than the gap without."], "caution": "Some of these results are doubtful; see the notes after them.", "values": {"magnetic_order": "antiferromagnetic", "kind_of_order_is_decided_in_this_method": true, "net_moment_μB_per_formula_unit": 0.0, "site_moments_μB": {"Co": [2.57, -2.57], "Pu": [4.8, -4.8], "Br1": [0.06, -0.06], "Br2": [0.05, -0.05, 0.01, -0.01]}, "with_spin_orbit": {"sizes_of_spin_moments_μB": {"Co": 2.57, "Pu": 4.64}}, "without_it_on_the_same_k_points": {"sizes_of_spin_moments_μB": {"Co": 2.57, "Pu": 4.8}}, "list_of_orders": [{"order": "the ground state's order (spins opposed in 2/3 of the Co–Pu pairs at 4.66 Å and 2/3 of the Co–Co pairs at 6.17 Å)", "energy_meV_per_magnetic_atom": -4.9}, {"order": "spins opposed in 2/3 of the Co–Pu pairs at 4.66 Å and 1/3 of the Co–Co pairs at 6.17 Å", "energy_meV_per_magnetic_atom": -4.7}, {"order": "spins opposed in 1/3 of the Co–Pu pairs at 4.66 Å and 1/3 of the Co–Co pairs at 6.17 Å", "energy_meV_per_magnetic_atom": -3.9}, {"order": "Co opposed to Pu (spins opposed in all of the Co–Pu pairs at 4.66 Å and none of the Co–Co pairs at 6.17 Å)", "energy_meV_per_magnetic_atom": 0}]}, "structure": {"cell": {"a": 6.786, "c": 29.356}, "sites": [["Cs", "3a", 0, 0, 0], ["Co", "6c", 0, 0, 0.2522], ["Pu", "3b", 0, 0, 0.5], ["Br", "6c", 0, 0, 0.3319], ["Br", "18f", -0.0134, 0.3367, 0.4426]], "relaxed_in": "r²SCAN+U+rVV10 (U = 2.3 eV on Co)", "starting_structure": "a calculated one from the Alexandria database"}, "ground_state": {"method": "r²SCAN+U+rVV10", "program": "dft", "energy_above_hull_meV_per_atom": 62}, "notes_on_the_results": {"notes": ["By their coarse meshes of k-points, the list's energies can be several meV off.", "Spins are opposed in 2/3 of the Co–Pu pairs at 4.65 Å and in 2/3 of the Co–Co pairs at 6.17 Å. The spins form alternating (110) layers, 3.4 Å apart.", "This is the lowest state found from 15 collinear starts. The list's distances and energies, per Co or Pu atom, are from rougher runs with fewer k-points, on the structure relaxed from parallel spins. With the two compared states relaxed and with the full k-points, this state lies 6.5 meV per Co or Pu atom below the state that parallel spins led to. Some spins of a parallel start turned over by themselves, so there is no relaxed parallel state to compare with. The list leaves out further states, from −3.8 up.", "In its magnetic order, a distortion strains the crystal by up to 0.3%, which is averaged out in the structure that is given.", "The electrons with a U may settle in several states, and this is the lowest that a search found in this cell."]}}